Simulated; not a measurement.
{"formula": "C5H13NO", "space_group": "P2_12_12_1", "property": "refractive index and optical absorption", "method": {"name": "r²SCAN+rVV10 by independent particles, moved to HSE06's gap, without excitons, local fields, phonons or spin–orbit coupling", "program": "dft", "known_error": "In our tests on three crystals of molecules or rare-gas atoms the refractive index was 6 to 9% too high, partly because their relaxed cells are denser than the measured ones."}, "notes": ["The onsets rest on HSE06's gap, which is too narrow in such crystals, and leave out excitons, which lower a real edge and so take back much of that error, or reverse it. In our two tests, that gap lay 0.3 and 0.4 eV above the measured edge of absorption.", "Coordinates of k are in the reciprocal axes of the conventional cell.", "The remaining notes are on the crystal's structure and ground state.", "In a crystal of molecules, the gap in r²SCAN+rVV10 was typically 35 to 45% narrower than by G₀W₀ in our tests."], "structure": {"cell": {"a": 4.688, "b": 8.506, "c": 14.836}, "sites": [["C", "4a", 0.1427, 0.245, 0.3512], ["C", "4a", 0.1549, 0.5284, 0.4021], ["C", "4a", 0.2233, 0.3086, 0.8833], ["C", "4a", 0.2161, 0.4839, 0.4999], ["C", "4a", 0.226, 0.5937, 0.8359], ["H", "4a", -0.0058, 0.6035, 0.8478], ["H", "4a", 0.0081, 0.8097, 0.6066], ["H", "4a", 0.0536, 0.5256, 0.0108], ["H", "4a", 0.0771, 0.0325, 0.1084], ["H", "4a", 0.0912, 0.7549, 0.1534], ["H", "4a", 0.084, 0.0592, 0.275], ["H", "4a", 0.1173, 0.4755, 0.7208], ["H", "4a", 0.1192, 0.3726, 0.5199], ["H", "4a", 0.1356, 0.5742, 0.5455], ["H", "4a", 0.1942, 0.2049, 0.4193], ["H", "4a", 0.1851, 0.7782, 0.4294], ["H", "4a", 0.2314, 0.3544, 0.204], ["H", "4a", 0.2636, 0.2692, 0.8145], ["O", "4a", 0.2437, 0.1364, 0.2865], ["N", "4a", 0.2197, 0.4537, 0.2421]], "relaxed_in": "r²SCAN+rVV10", "starting_structure": "a measured one from the Crystallography Open Database"}, "values": {"refractive_index_at_long_wavelengths": 1.57, "electronic_permittivity": 2.46, "refractive_index_at_589_nm": 1.58, "refractive_index_at_589_nm_by_polarisation": {"along a": 1.59, "along b": 1.57, "along c": 1.58}, "birefringence_at_long_wavelengths": 0.015, "birefringence_at_589_nm": 0.018, "abbe_number": 69, "onset_of_direct_absorption_at_1_per_μm_eV": 7.07, "onset_above_band_gap_eV": 0.08, "onset_of_direct_absorption_at_10_per_μm_eV": 7.49, "direct_absorption_at_589_nm_per_μm": 0, "efficiency_of_an_ideal_solar_cell_0.5_μm_thick_by_direct_absorption_percent": 0.0}, "ground_state": {"method": "r²SCAN+rVV10", "program": "dft", "energy_above_hull_meV_per_atom": 81, "magnetic_order": "none"}, "notes_on_the_results": {"notes": ["Every transition is moved up by 1.17 eV, which makes the least direct gap 7.05 eV, as in HSE06. The band gap in HSE06 is 6.99 eV, and without phonons nothing is absorbed between the two.", "The transition across r²SCAN+rVV10's least direct gap, at a point near k = (0.11, 0, 0), is weak: its Kane energy 2|p|²/m is 0.06 eV, as a mean over polarisations (0.00 along a, 0.01 along b and 0.17 along c). That is summed over the 2 transitions within about 0.03 eV of the lowest. The first transition at that point whose mean Kane energy is 1 eV or more lies 1.15 eV higher.", "Some polarisation reaches 1 per μm at 7.05 eV, and at 7.24 eV all of them do, a spread of 0.20 eV. By axis, it is first reached at 7.09 eV along a, 7.24 eV along b and 7.05 eV along c.", "Up to 14 eV, the mean ε₂, smoothed by 0.1 eV, has peaks of 0.77 at 7.8 eV, 1.5 at 9.3 eV and 2.2 at 10.9 eV.", "The remaining notes are on the crystal's structure and ground state.", "Its volume ends 8% smaller than in the measured structure from which it began. The calculation leaves out thermal and zero-point expansion.", "Another structure of this formula, a measured one (COD 2208367) in space group P2_1/c, made of separate C₅H₁₁N and H₂O groups, lies 19 meV per atom below the crystal."]}, "run_times": {"this_property": ["HSE06 single point with band energies (80 atoms, 18 k-points, bands at 8 k-points): 52 s on 32 vCPUs (Intel Xeon).", "r²SCAN+rVV10 single point with independent-particle optics (80 atoms, 30 k-points, 261 bands, k·p interpolation between the k-points): 92 s on 16 vCPUs (Intel Xeon).", "r²SCAN+rVV10 single point with independent-particle optics (80 atoms, 30 k-points, 1 k-point for the optics, 124 empty bands): 47 s on 16 vCPUs (Intel Xeon).", "Together these used 65 vCPU-minutes."]}}